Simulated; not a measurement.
{"title": "Next cycle's ligand exchange, on α-cristobalite SiO₂(101) with 4.9 single silanols per nm²: first GaMe₃ binds at O–H and loses Me as CH₄; then H₂O replaces the grafted group's Me with OH, releasing CH₄ (twice); and in this step SiH(NMe₂)₃ binds at the grafted group's O–H and loses NMe₂ as HNMe₂", "sort": "next cycle's ligand exchange", "process": "Steps of this sort occur in a precursor's half-cycle of atomic layer deposition. These molecules and this surface are one of many combinations that were calculated for comparison, and need not be a working process.", "equation": "Ga–O–H* + SiH(NMe₂)₃ → Ga–O–SiH(NMe₂)₂* + HNMe₂", "notation": "A star marks what is bound to the surface. The atoms before a grafted atom count the surface's hydrogens that its ligands have taken, and it may be bonded to more. Me is methyl and NMe₂ is dimethylamido.", "surface": "α-cristobalite SiO₂(101) with 4.9 single silanols per nm², carrying the product of O–H* + GaMe₃ → O–GaMe₂* + CH₄, and then of O–GaMe₂* + H₂O → O–GaMe(OH)* + CH₄, and then of O–GaMe(OH)* + H₂O → O–Ga(OH)₂* + CH₄. Its Ga atom is bonded to one O and one OH of the face's own", "molecules": ["GaMe₃, trimethylgallium (TMGa)", "H₂O, water", "SiH(NMe₂)₃, tris(dimethylamino)silane (3DMAS)", "HNMe₂, dimethylamine"], "series": [{"series": "on α-cristobalite SiO₂(101) with 4.9 single silanols per nm²: first GaMe₃ binds at O–H and loses Me as CH₄; then H₂O replaces the grafted group's Me with OH, releasing CH₄ (twice); and in this step a precursor of Si binds at the grafted group's O–H and loses NMe₂ as HNMe₂", "what_changes": "the rest of the precursor", "here": "SiH(NMe₂)₃"}, {"series": "on α-cristobalite SiO₂(101) with 4.9 single silanols per nm², at a grafted M–OH: SiH(NMe₂)₃ binds at O–H and loses NMe₂ as HNMe₂", "what_changes": "the hydroxide or amide that is grafted beneath", "here": "Ga(OH)₂"}], "method": {"slab": "The slab was cut from the bulk crystal, with two sheets of tetrahedra. Its lowest layers are held at the bulk's places, and their cut bonds are capped with H. Its top was annealed with the learned potential PET-MAD-S 1.6, and r²SCAN+rVV10 then chose among several forms. The cell has r²SCAN+rVV10's own lattice constants. For this record DFT relaxed all but the 40 held atoms of the slab's 116 (GaSi₃₂H₁₇O₆₆), in a periodic cell of 12.86 by 12.86 Å at 99° (1.63 nm²) that is 27.5 Å high. Any DFT that went into making the slab beforehand, as for its lattice constants, was done in our DFT code, another plane-wave PAW code.", "dft": "Plane-wave PAW DFT in VASP 6.6.1, with a cutoff of 500 eV, the Γ point alone, Gaussian smearing of 0.01 eV and a dipole correction. Each gas is one molecule in a box, at the same cutoff. The PAW datasets are VASP's C_GW_new, Ga_d, H_GW, N_GW_new, O_GW_new and Si, whose projectors are applied in real space on slabs. Structures were converged on r²SCAN+rVV10's own forces, to 0.03 eV/Å unless a doubt says otherwise, by our optimiser, in which a learned potential only chooses the next point. Each energy is then a single point from a fresh start, with its total moment held at a whole number. Where a closed shell on a slab had orbitals that polarise easily, or a narrow gap, a start with opposed moments was tried too, and a triplet if that won, if the gap was narrow or, in r²SCAN+rVV10, if one atom had filled and empty levels close together. A molecule with a small gap was tried at other total moments. Other methods began from r²SCAN+rVV10's moments, and on a slab kept an open shell's total. The lowest state is given, and that search can miss a lower one. The values in HSE06-D3(BJ), rev-vdW-DF2 and RPBE are such single points on r²SCAN+rVV10's structures, and not those methods' own minima or saddles. RPBE has no dispersion term, so can put a state that dispersion binds, as it does a large adsorbed molecule, far too high. Short launches in RPBE start each run, seed its spins, and print the charges of r²SCAN+rVV10's orbitals, which they then hold still. Their energies and forces, of which VASP can warn, aren't used.", "search": "Paths were searched with the potential PET-MAD (PET-MAD-S 1.6, learned from r²SCAN without spin), with D3(BJ) added. From 10 choices of reacting atoms it relaxed 224 poses with the bonds half made, tried to climb from 39 of them to saddles, and drove the bonds from 20 other starts, and found 27 paths, repeats included. The choices were of these sorts: at an OH bonded to one Ga, with that group's own hydrogen; at an OH bonded to one Ga, whose proton is passed on by an OH bonded to one Ga and one Si; at an OH bonded to one Ga, whose proton is passed on by an OH bonded to one Si; at an OH bonded to one Ga, whose proton is passed on by an OH bonded to one Ga. A second learned potential made 188 further searches for saddles and relaxed 200 poses of the adsorbed gas. The path that is given began as the second potential's proposal. 5 of the lowest paths were then tried in DFT. The record gives one that runs downhill from the gas if there is one, and otherwise the lowest, preferring those without side reactions. Each saddle has a negative curvature in DFT, and was followed down on both sides. A lower path, or another reaction altogether, may exist. Any barrier between the gas and the path's start wasn't searched for in DFT.", "clusters": "A value “on a cluster” is the slab's in HSE06-D3(BJ), plus the named method's less HSE06-D3(BJ)'s on C6H26GaN3O4Si2, which is cut from each structure around the reacting atoms, with H on its 4 cut bonds. A gas is its own cluster. Those runs are PySCF's, all-electron and scalar-relativistic (X2C), with density fitting and no counterpoise correction. The functionals are in x2c-TZVPPall with added diffuse functions, and the VV10 and rVV10 terms are evaluated on densities that were converged without them. Whatever the cluster leaves out, such as most of a molecule's binding by dispersion, stays the hybrid's. As a test of the cut, the change from r²SCAN+rVV10 to HSE06-D3(BJ) in the barrier differs by 0.01 eV between cluster and slab, or 1% of that value. In six other cases, ωB97M-V's values on a cluster lay a mean 0.07 eV (6%) from its values on the whole slab in our DFT code, mostly binding more, and 0.19 eV (25%) for one adsorption.", "zero_point_terms": "They are harmonic, from the vibrations of 16 atoms at and around the reacting bonds, with all the others held. Each is for r²SCAN+rVV10's own states, and needn't suit a method whose value is between others. None is given for a value whose free molecule isn't wholly among those atoms. DFT's are from central differences of 0.03 Å, which soften the turning of an X–H, so that a free H₂'s or HF's reads up to about 200i cm⁻¹. "}, "known_errors": ["This sort of step missed our check against measurements. Against 4 measured apparent activation energies, of silanes with silica's OH and of water with Al–CH₃, with zero-point terms added, r²SCAN+rVV10 was off by 0.27 eV on average (31% of their mean size), and too low in 2. On the same structures the error was 0.26 eV (30%) in HSE06-D3(BJ), 0.28 eV (33%) in rev-vdW-DF2, 0.48 eV (56%) in RPBE. Of 5 differences over 0.3 eV between those cases, r²SCAN+rVV10 had the right sign in 3, and was off by 0.45 eV (55%) on average. One reference was measured in supercritical CO₂, and one is our slope through two measured rates. No barrier of a metal precursor, or on a nitride, was checked. As a rough test of energies, one molecule's ligand exchanges in r²SCAN+rVV10 released this share of a whole cycle's measured heat, which includes the film's condensation: 72% for Al₂O₃. These checks, and any counts of repeated searches, are from calculations in our DFT code, another code. On our DFT code's structures for 81 cases, VASP's barriers and energies differed from that code's by a mean 0.016 eV in r²SCAN+rVV10 (1.4% of their mean size), by 0.009 eV or less in HSE06-D3(BJ) and RPBE (under 1%), and by 0.031 eV in rev-vdW-DF2 (3%). In the 38 quickest of 64 cases that were repeated whole, r²SCAN+rVV10's values differed by a median 0.013 eV (1%). But three of those searches ended with another path or site, and had values up to fourfold, or 1.5 eV, apart.", "In 97 random steps of this kind, searched with one potential, a second search with twice the tries found a path more than 0.1 eV lower, or one with no barrier, in 16, where barriers averaged 0.9 eV. Three slower ones hadn't ended, and neither search can find a mechanism that wasn't among its routes.", "In our DFT code, a finer k-mesh moved barriers and reaction energies by under 0.01 eV on average (under 1%), and by 0.17 eV at most.", "Energies are electronic ones, extrapolated to no smearing, with no zero-point, thermal or entropy terms and no spin–orbit coupling. They hold for this slab and coverage, and the slab's size wasn't varied for this case."], "doubts": ["Some of these results are doubtful; see the notes after them."], "reacting_bonds": {"site_and_mechanism": "at an OH bonded to one Ga, with that group's own hydrogen", "bonds_to_form": ["H116–N120", "Si117–O114"], "bonds_to_break": ["O114–H116"], "bonds_free_to_break_or_stay": ["Si117–N120"]}, "outcome": "One saddle was found on the path.", "values": [{"quantity": "barrier", "definition": "The energy of the saddle less that of the path's start.", "eV": {"r²SCAN+rVV10": 0.86, "HSE06-D3(BJ)": 0.94, "rev-vdW-DF2": 0.79, "RPBE": 1.04, "ωB97M-V on a cluster": 0.95}, "agreement": "The slab's 3 methods with dispersion span 0.15 eV, or 17% of r²SCAN+rVV10's value.", "zero_point_term_to_add_eV": {"r²SCAN+rVV10": 0.04}}, {"quantity": "saddle's energy from the gas", "definition": "The energy of the saddle less that of the reactants apart. It's negative where the saddle lies below the gas's level.", "eV": {"r²SCAN+rVV10": -0.44, "HSE06-D3(BJ)": -0.35, "rev-vdW-DF2": -0.42, "RPBE": 0.95, "ωB97M-V on a cluster": -0.37}, "agreement": "The slab's 3 methods with dispersion agree on the sign, and span 0.09 eV, or 20% of r²SCAN+rVV10's value. RPBE, without dispersion, has the opposite sign to r²SCAN+rVV10."}, {"quantity": "reverse barrier", "definition": "The energy of the saddle less that of the path's end.", "eV": {"r²SCAN+rVV10": 0.53, "HSE06-D3(BJ)": 0.55, "rev-vdW-DF2": 0.5, "RPBE": 0.52, "ωB97M-V on a cluster": 0.58}, "agreement": "The slab's 3 methods with dispersion span 0.05 eV, or 9% of r²SCAN+rVV10's value.", "zero_point_term_to_add_eV": {"r²SCAN+rVV10": -0.03}}, {"quantity": "adsorption energy", "definition": "The energy of the path's start less that of the reactants apart. It's negative where the gas binds. The value includes a change of the surface's own, in which O103–Ga110 parted. Only places near the reacting sites were searched.", "eV": {"r²SCAN+rVV10": -1.3, "HSE06-D3(BJ)": -1.29, "rev-vdW-DF2": -1.21, "RPBE": -0.08, "ωB97M-V on a cluster": -1.31}, "agreement": "The slab's 3 methods with dispersion agree on the sign, and span 0.09 eV, or 7% of r²SCAN+rVV10's value. RPBE, without dispersion, has the same sign as r²SCAN+rVV10."}, {"quantity": "reaction energy", "definition": "The energy of the products apart less that of the reactants apart. It's negative where the step releases energy. The surface after was relaxed from this path's end, and may not be in its lowest form.", "eV": {"r²SCAN+rVV10": -1.29, "HSE06-D3(BJ)": -1.28, "rev-vdW-DF2": -1.18, "RPBE": -0.74, "ωB97M-V on a cluster": -1.33}, "agreement": "The slab's 3 methods with dispersion agree on the sign, and span 0.11 eV, or 9% of r²SCAN+rVV10's value. RPBE, without dispersion, has the same sign as r²SCAN+rVV10."}, {"quantity": "reaction energy to the lowest product found", "definition": "The same equation's energy, to the lowest product of a separate search over sites and conformers, which a learned potential proposed and DFT relaxed. No path to that product was calculated. This case's series take this value. Its route or site, before it relaxed: at an OH bonded to one Ga, with that group's own hydrogen. In it O114 is bonded to Si117 and Ga110; Si117 is bonded to H118, O114, N138 and N129. It's the lower of the two in r²SCAN+rVV10, but in RPBE the product of the plain reaction energy lies lower.", "eV": {"r²SCAN+rVV10": -1.35, "HSE06-D3(BJ)": -1.34, "rev-vdW-DF2": -1.27, "RPBE": -0.71}, "agreement": "The slab's 3 methods with dispersion agree on the sign, and span 0.08 eV, or 6% of r²SCAN+rVV10's value. RPBE, without dispersion, has the same sign as r²SCAN+rVV10."}, {"quantity": "reaction energy before anything leaves", "definition": "The energy of the path's end less that of the reactants apart.", "eV": {"r²SCAN+rVV10": -0.97, "HSE06-D3(BJ)": -0.91, "rev-vdW-DF2": -0.92, "RPBE": 0.44, "ωB97M-V on a cluster": -0.95}, "agreement": "The slab's 3 methods with dispersion agree on the sign, and span 0.06 eV, or 6% of r²SCAN+rVV10's value. RPBE, without dispersion, has the opposite sign to r²SCAN+rVV10."}, {"quantity": "desorption energy of what leaves", "definition": "The energy of the products apart less that of the path's end. It includes the surface's relaxation afterwards, and no barrier to it was searched for.", "eV": {"r²SCAN+rVV10": -0.32, "HSE06-D3(BJ)": -0.38, "rev-vdW-DF2": -0.27, "RPBE": -1.18, "ωB97M-V on a cluster": -0.38}, "agreement": "The slab's 3 methods with dispersion agree on the sign, and span 0.11 eV, or 34% of r²SCAN+rVV10's value. RPBE, without dispersion, has the same sign as r²SCAN+rVV10.", "zero_point_term_to_add_eV": {"r²SCAN+rVV10": -0.1}}], "notes": ["No rate is given, since the barrier or the vibrations that were calculated don't support one.", "HSE06-D3(BJ)'s exact exchange is on VASP's coarser grid (PRECFOCK = Fast). "], "states": {"about": "All of these are r²SCAN+rVV10's, unless a key names another method. An atom's number is its place in the cell, and a bonded neighbour is any atom within about 1.3 times the sum of the covalent radii, which at a saddle can be a mere contact. Energies count from the surface before the step, with any arriving gas far away. An imaginary wavenumber is from DFT's curvature along a direction that the optimiser's model gave, so its size is roughly a lower limit. Stiff vibrations are the harmonic ones above 1300 cm⁻¹, of the atoms around the reacting bonds alone. A slab's gap and edges are those of the whole thin slab at its k-points, surface states and underside included, so they aren't the material's own. Where a molecule has no bound empty level, its LUMO is a state of its box. The dipole is the whole cell's, and is positive where its positive end is on top. Bader's charges are from VASP's smooth valence density, in basins that critic2 found, and in tests lay up to 0.23 e from those of our DFT code (about 6% of Si's, and 10% of H's). ", "in_order": [{"state": "the surface before the step", "is": "a minimum", "lengths_Å": {"O114–H116": 0.96}, "stiff_vibrations_per_cm": [3814], "bonded_neighbours_Å": {"O114": "H116 0.96, Ga110 1.82", "H116": "O114 0.96"}, "bader_charges_e": {"O114": -1.28, "H116": 0.64}, "gap_eV": {"r²SCAN+rVV10": 6.05, "HSE06-D3(BJ)": 7.13}, "band_edges_from_the_vacuum_eV": {"r²SCAN+rVV10": {"highest_filled": -7.76, "lowest_empty": -1.7}, "HSE06-D3(BJ)": {"highest_filled": -8.66, "lowest_empty": -1.53}}, "dipole_e_Å": 0.15}, {"state": "the arriving gas", "is": "a molecule of SiC₆H₁₉N₃", "lengths_Å": {"Si117–N120": 1.71}, "bonded_neighbours_Å": {"Si117": "H118 1.49, N120 1.71, N138 1.72, N129 1.72", "N120": "C121 1.45, C119 1.45, Si117 1.71"}, "bader_charges_e": {"Si117": 2.98, "N120": -1.55}, "homo_lumo_gap_eV": {"r²SCAN+rVV10": 4.68, "HSE06-D3(BJ)": 5.06}}, {"state": "the path's start", "is": "a minimum", "energy_eV": -1.3, "lengths_Å": {"H116–N120": 1.88, "Si117–O114": 3.4, "O114–H116": 0.98, "Si117–N120": 1.72}, "bonded_neighbours_Å": {"O114": "H116 0.98, Ga110 1.84", "H116": "O114 0.98", "Si117": "H118 1.48, N138 1.70, N120 1.72, N129 1.82", "N120": "C119 1.47, C121 1.47, Si117 1.72"}, "bader_charges_e": {"O114": -1.32, "H116": 0.64, "Si117": 2.94, "N120": -1.57, "sum over the atoms from the gas": 0.25}, "gap_eV": {"r²SCAN+rVV10": 5.05, "HSE06-D3(BJ)": 5.65}, "dipole_e_Å": 1.14, "other_bonds_since_the_reactants": "Ga110–N129 formed, and O103–Ga110 parted"}, {"state": "the saddle", "is": "a saddle", "energy_eV": -0.44, "lengths_Å": {"H116–N120": 1.05, "Si117–O114": 2.57, "O114–H116": 1.74, "Si117–N120": 1.85}, "angles_deg": {"O114–H116–N120": 129, "Si117–N120–H116": 98, "H116–O114–Si117": 59, "N120–Si117–O114": 68}, "bonded_neighbours_Å": {"O114": "Ga110 1.79", "H116": "N120 1.05", "Si117": "H118 1.46, N138 1.71, N129 1.79, N120 1.85", "N120": "H116 1.05, C121 1.49, C119 1.49, Si117 1.85"}, "bader_charges_e": {"O114": -1.3, "H116": 0.56, "Si117": 2.91, "N120": -1.46}, "gap_eV": {"r²SCAN+rVV10": 5.27, "HSE06-D3(BJ)": 5.81}, "dipole_e_Å": 1.38, "other_bonds_since_the_reactants": "Ga110–N129 formed, and O103–Ga110 parted"}, {"state": "the path's end", "is": "a minimum", "energy_eV": -0.97, "lengths_Å": {"H116–N120": 1.02, "Si117–O114": 1.78, "O114–H116": 2.24, "Si117–N120": 1.96}, "bonded_neighbours_Å": {"O114": "Si117 1.78, Ga110 1.86", "H116": "N120 1.02", "Si117": "H118 1.49, O114 1.78, N138 1.79, N129 1.90, N120 1.96", "N120": "H116 1.02, C121 1.48, C119 1.49, Si117 1.96"}, "bader_charges_e": {"O114": -1.44, "H116": 0.51, "Si117": 2.96, "N120": -1.35}, "gap_eV": {"r²SCAN+rVV10": 4.0, "HSE06-D3(BJ)": 4.78}, "dipole_e_Å": 0.65, "other_bonds_since_the_reactants": "Ga110–N129 formed, and O103–Ga110 parted"}, {"state": "the surface after the step", "is": "a minimum", "lengths_Å": {"Si117–O114": 1.63}, "stiff_vibrations_per_cm": [2228], "bonded_neighbours_Å": {"O114": "Si117 1.63, Ga110 1.91", "Si117": "H118 1.48, O114 1.63, N138 1.68, N129 1.82"}, "bader_charges_e": {"O114": -1.47, "Si117": 2.98}, "gap_eV": {"r²SCAN+rVV10": 4.54, "HSE06-D3(BJ)": 5.37}, "band_edges_from_the_vacuum_eV": {"r²SCAN+rVV10": {"highest_filled": -5.56, "lowest_empty": -1.03}, "HSE06-D3(BJ)": {"highest_filled": -6.24, "lowest_empty": -0.87}}, "dipole_e_Å": 0.67, "other_bonds_since_the_reactants": "Ga110–N129 formed"}, {"state": "the leaving gas", "is": "a molecule of C₂H₇N", "lengths_Å": {"H116–N120": 1.01}, "bonded_neighbours_Å": {"H116": "N120 1.01", "N120": "H116 1.01, C121 1.45, C119 1.45"}, "bader_charges_e": {"H116": 0.39, "N120": -1.14}, "homo_lumo_gap_eV": {"r²SCAN+rVV10": 5.13, "HSE06-D3(BJ)": 5.61}}]}, "structures": {"about": "Positions in Å of the reacting groups and the atoms that hold them, with the vacuum along +z. The slab is periodic in its plane, so two bonded atoms may be printed a cell apart. The minima and saddles are r²SCAN+rVV10's.", "the path's start": "Ga110 2.04 10.99 15.18; O114 3.46 9.81 15.13; H116 3.27 9.11 15.78; Si117 1.25 8.95 17.56; H118 1.92 9.96 18.40; C119 3.59 7.61 17.80; N120 2.43 7.88 16.94; C121 2.19 6.74 16.04; H122 3.42 6.76 18.47; H123 3.84 8.49 18.40; H124 4.46 7.37 17.17; H125 1.27 6.84 15.48; H126 2.14 5.80 16.61; H127 3.01 6.65 15.32; C128 -0.16 9.12 15.20; N129 0.59 9.95 16.19; C130 -0.35 10.98 16.73; H131 0.53 8.52 14.60; H132 -0.72 9.77 14.53; H133 -0.87 8.46 15.71; H134 -0.67 11.62 15.91; H135 0.15 11.59 17.48; H136 -1.23 10.50 17.16; C137 -0.63 6.97 18.14; N138 -0.01 8.24 18.46; C139 -0.68 8.95 19.54; H140 -0.12 6.47 17.32; H141 -1.68 7.10 17.85; H142 -0.61 6.30 19.01; H143 -0.69 8.33 20.45; H144 -0.16 9.88 19.78; H145 -1.72 9.19 19.29", "the saddle": "Ga110 2.29 11.02 15.05; O114 3.58 9.78 15.12; H116 3.21 8.09 15.28; Si117 2.33 8.90 17.19; H118 3.37 9.77 17.74; C119 4.38 7.20 16.70; N120 3.03 7.54 16.15; C121 2.25 6.30 15.90; H122 4.25 6.79 17.70; H123 4.98 8.11 16.72; H124 4.85 6.48 16.04; H125 1.27 6.52 15.49; H126 2.15 5.75 16.84; H127 2.80 5.69 15.17; C128 0.14 9.06 15.42; N129 1.06 9.81 16.31; C130 0.28 10.66 17.25; H131 0.71 8.51 14.66; H132 -0.51 9.76 14.90; H133 -0.48 8.36 15.99; H134 -0.32 11.36 16.66; H135 0.96 11.24 17.87; H136 -0.38 10.05 17.88; C137 0.48 7.29 18.57; N138 1.67 8.13 18.56; C139 2.14 8.41 19.90; H140 0.14 7.06 17.56; H141 -0.35 7.77 19.11; H142 0.68 6.33 19.07; H143 2.41 7.48 20.43; H144 3.02 9.05 19.88; H145 1.37 8.92 20.50", "the path's end": "Ga110 2.19 11.12 15.14; O114 3.39 9.71 15.24; H116 3.63 7.49 15.07; Si117 2.87 9.04 16.81; H118 3.95 9.77 17.52; C119 4.60 6.84 16.70; N120 3.35 7.30 16.04; C121 2.36 6.19 16.00; H122 4.38 6.63 17.75; H123 5.35 7.62 16.62; H124 4.96 5.94 16.20; H125 1.43 6.53 15.54; H126 2.17 5.84 17.01; H127 2.77 5.37 15.40; C128 0.22 9.18 15.64; N129 1.23 9.93 16.44; C130 0.59 10.59 17.58; H131 0.71 8.67 14.80; H132 -0.52 9.87 15.22; H133 -0.30 8.45 16.26; H134 -0.15 11.31 17.22; H135 1.34 11.13 18.16; H136 0.09 9.87 18.23; C137 1.13 7.53 18.60; N138 2.34 8.29 18.34; C139 3.08 8.45 19.57; H140 0.53 7.39 17.70; H141 0.49 8.03 19.35; H142 1.35 6.53 19.01; H143 3.37 7.48 20.00; H144 3.99 9.03 19.40; H145 2.49 8.98 20.33"}, "notes_on_the_results": {"doubts": ["The products apart lie below the path's end, so the surface or the molecule has rearranged, and the desorption energy is no plain binding energy.", "Another proposed path, which might be lower, came to nothing in DFT. It reacted in another way first.", "One of the potential's lowest adsorbed complexes reacted as DFT relaxed it, by this step or another, so there may be a way with no barrier, or a deeper well before the saddle.", "At the path's end what is to leave is still bonded to an overfull atom (Si117–N120). No sound way on from there was found, so a higher saddle may follow.", "The prepared hydroxide is metastable. "]}, "run_times": ["search for the lowest product with the learned potential PET-MAD and D3(BJ), 4 runs (121 to 145 atoms): 587 to 837 s each on 16 vCPUs (AMD EPYC).", "first guesses at the step's saddles with the learned potential PET-MAD and D3(BJ), 4 runs (121 to 145 atoms): 324 to 611 s each on 16 vCPUs (AMD EPYC, Intel Xeon).", "relaxations with a learned potential, and not DFT, 5 runs (116 to 145 atoms): 32 to 51 s each on one shared H100.", "checks of the proposed structures with the learned potential PET-MAD and D3(BJ), 5 runs (121 to 145 atoms): 53 to 437 s each on 8 vCPUs (AMD EPYC, Intel Xeon).", "search for the step's paths with the learned potential PET-MAD and D3(BJ) (145 atoms): 10,890 s on 16 vCPUs (AMD EPYC).", "searches for saddles and their ends with a learned potential, and not DFT, 3 runs (145 atoms): 27 to 505 s each on one shared H100.", "single points of a molecule or a capped cluster in HSE06-D3(BJ), ωB97M-V, r²SCAN+rVV10, in a triple-zeta basis, in PySCF, 3 runs (10 to 29 atoms): 35 to 279 s each on 8 vCPUs (AMD EPYC, Intel Xeon).", "single points of a molecule or a capped cluster in HSE06-D3(BJ), ωB97M-V, r²SCAN+rVV10, in a triple-zeta basis, in PySCF, 4 runs (32 to 42 atoms): 225 to 586 s each on 16 vCPUs (AMD EPYC, Intel Xeon)."]}